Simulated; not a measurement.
{"formula": "NiWO4", "space_group": "P2/c", "property": "the optical frequencies, with the atoms that move in each", "method": {"name": "lattice dynamics at Γ, starting from the crystal as relaxed in vdW-DF3-opt2", "program": "VASP 6.6.1", "run_in": "vdW-DF3-opt2", "as_run": ["VASP calculated the vibrations at Γ from displacements in vdW-DF3-opt2, for the relaxed crystal, in its magnetic order."], "in_general": "The harmonic frequencies at the zone centre of the primitive cell are calculated in the ground state's own method and magnetic order, for a metal or an insulator. They leave out the longitudinal shift, anharmonicity and the rest of the zone, so they can't show that a crystal is stable. Against 15 or more crystals' measurements, r²SCAN's and HSE06's highest frequency was typically 2 or 3% off, more if soft. Our DFT code gives the force constants, or VASP the forces on displaced atoms, from which our own scripts take them. The scripts impose the crystal's symmetry and the acoustic sum rule, and find the modes."}, "notes": ["VASP calculated the vibrations at Γ from displacements in vdW-DF3-opt2, for the relaxed crystal, in its magnetic order."], "values": {"lowest_optical_vibration_at_Γ_in_cm⁻¹": 101, "highest_vibration_at_Γ_without_the_longitudinal_shift_in_cm⁻¹": 823}, "structure": {"cell": {"a": 4.548, "b": 5.657, "c": 4.92, "beta": 89.88}, "sites": [["Ni", "2e", 0, 0.1545, 0.25], ["W", "2f", 0.5, 0.6781, 0.25], ["O", "4g", 0.2388, 0.1201, 0.593], ["O", "4g", 0.2758, 0.3912, 0.0713]], "relaxed_in": "vdW-DF3-opt2", "starting_structure": "a measured one from the Crystallography Open Database"}, "notes_on_the_results": {"notes": ["Optical vibrations at Γ in cm⁻¹, each with the element that has the largest share of its kinetic energy: 101 (89% W), 144 (73% W), 172 (53% W), 181 (49% Ni), 200 (73% Ni), 216 (44% Ni), 222 (73% O), 228 (74% Ni), 236 (77% Ni), 258 (64% O), 272 (80% O), 293 (49% Ni), 310 (98% O), 318 (68% O), 322 (86% O), 327 (90% O), 337 (98% O), 362 (98% O), 381 (91% O), 407 (98% O), 438 (99% O), 450 (97% O), 480 (97% O), 490 (99% O), 533 (99% O), 533 (88% O), 641 (97% O), 650 (97% O), 668 (97% O), 701 (92% O), 738 (93% O), 807 (99% O), 823 (97% O). In a polar crystal these are the transverse frequencies.", "Each element's frequency in cm⁻¹, if one of its atoms moved in every primitive cell, all in step, with the other atoms held, as a root mean square over sites and directions: Ni 228, W 232 and O 499. The root mean square of all the frequencies at Γ, with the three acoustic ones as zero, is 428 cm⁻¹."]}, "run_times": {"this_calculation": ["VASP, vdW-DF3-opt2 forces in one displaced cell for Γ phonons, 20 runs (24 atoms, 100 k-points, spin-polarised): 14 to 29 min each on 16 vCPUs, summing to 6.3 h."]}}